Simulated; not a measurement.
{"film": "amorphous In–Ga–Zn oxide (In:Ga:Zn = 3:2:1)", "defect": "one added H", "method": "Plane-wave PAW DFT in VASP 6.6.1, with the potentials In_d, Ga_d_GW, Zn, O and H, at 450 eV, in a periodic amorphous cell of about 72 metal atoms, made self-consistent at the one k-point (¼, ¼, ¼). Each run begins with a rough one in PBEsol, which in a charged cell gives a BRMIX warning, as it starts from neutral atoms. Every run is a single point at a structure that r²SCAN relaxed in our DFT code, in a cell that a learned potential had quenched. A defect's structure is a minimum from a search about one site. It needn't be the lowest there, nor its charge the stable one. The cell has one defect for about 100 O, and a uniform background cancels any charge. Its O are matched to the perfect film's by the least movement, which also names any vacant site, and a distance from the defect is from the nearest of that site and its H. r²SCAN and LAK are meta-GGAs, and HSE06 is a screened hybrid. A shift is a core electron's binding energy, as XPS sees it, less its element's mean in the perfect cell. An initial-state shift has no hole, and is that of the depth of r²SCAN's 1s level, for the metals too. A shift with the hole comes from the cost in total energy of taking an electron from one atom's O 1s, In 3d, Ga 2p or Zn 2p shell and out of the cell, while the valence electrons relax, without spin, and the atoms and the other core electrons are held. That cost less the 1s level's depth is set against its mean over eight O, or two atoms of that metal, drawn at random from the perfect cell, and the difference is added to the initial-state shift. A defect's cell is aligned with the perfect one on the levels of the half of the atoms that lie furthest from the defect. The atoms described are any hydroxyl's O, the nearest metal to any H on metal and, where electrons are trapped, the nearby metal or pair of metals whose spheres gain most s electrons in r²SCAN. Beside an H, those must also match the metals that hold the electrons in our DFT code. If that leaves no O or no metal, the most changed one is added, which is that within 4 Å whose 1s level the defect moves most, up or down. In, Ga and Zn count as bonded to O within 2.65, 2.35 and 2.5 Å, and to H within 2.45, 2.2 and 2.25, and H to O within 1.3.", "film's_making": "The film is modelled by 8 cubic, periodic and stoichiometric cells of 174 atoms, with no surface and no hydrogen of their own. A learned potential cooled each from a melt, at 10 K/ps from 1,900 to 700 K, at no pressure. r²SCAN relaxed the cells to zero pressure, though a cube keeps a shear stress of about 1 GPa, and aged them: it put a vacancy (neutral, and +2) or a proton at each O, or a hydride beside each metal atom, relaxed, undid that and relaxed again, and kept any form that was over 0.04 eV lower with no O–O or metal–metal bond. A wider search can still find lower ones. A sputtered or ALD film isn't made so, and its structure may differ.", "known_errors": "An initial-state shift can have the wrong sign beside a defect: in our first 450 or so defects, r²SCAN's hole added 0.4 to 1.0 eV at a hydroxyl, and took 0.3 to 1.0 eV from a metal with trapped electrons, 0.2 ± 0.1 from a hydride's metal and 0.1 ± 0.2 from an O beside a vacancy. Beside a charged defect that was alone, with no free carriers, the shifts would be roughly 0.2 eV higher for each positive charge and lower for each negative one, which can be 100% of them, and that isn't added. The few drawn atoms leave the zero of the shifts with a hole unsure by about 0.04 eV, or 8% of a shift of 0.5 eV. In five defects' cells, a cutoff of 600 eV or four k-points moved r²SCAN's shifts by at most 0.01 eV, or 2% of their mean size. Between gases, such shifts were within about 5% of those of PySCF with all electrons, though each metal had only two or three gases. No larger cell was tried, and no second code has repeated a film.", "lab_check": "Against hydroxyls' measured O 1s shifts in eight crystalline hydroxides and oxyhydroxides, r²SCAN's were 14% (0.16 eV) off on average, mostly too small, which passes our bar of 25%. LAK's and HSE06's were 12% off. In amorphous InGaZnO₄, ZnGa₂O₄ and ZnAl₂O₄, seven separations of O 1s from a metal's line, less the same in that metal's own oxide, were 92% (0.23 eV) off in r²SCAN, which misses that bar, though the sources themselves scatter by 0.1 to 0.3 eV. The shifts of metal–metal bonds in GaSe and InSe had the right sign and were 33% too small, but are too few for a test. No shift at a vacancy or a hydride was checked.", "series": "XPS shifts: added H atoms in amorphous In–Ga–Zn oxide (In:Ga:Zn = 3:2:1)", "cell": {"name": "cell 5, site 110", "atoms_with_no_defect": "In36 Ga24 Zn12 O102", "side_Å": 12.98, "film's_density_g/cm³": 6.15}, "charge": "+1", "hydrogen_is": "a hydroxyl", "atoms_within_4_Å_of_the_defect_or_described_below,_by_their_numbers_in_this_cell,_xyz_in_Å": "H 174: 0.00 0.00 0.00; O 145: 0.70 -0.18 0.65; O 78: -0.51 1.93 -0.43; Zn 63: 1.48 1.72 -0.11; O 100: -0.42 -1.88 -1.24; Ga 54: -0.45 -0.47 2.30; In 22: 1.18 -2.29 0.21; O 87: -2.07 -0.98 1.48; O 132: -0.55 1.40 2.53; Ga 59: -1.31 2.39 1.17; O 110: 2.37 0.35 -1.86; In 10: -1.52 1.42 -2.21; O 89: 0.75 -2.18 2.37; In 25: 1.15 -1.00 -2.93; In 24: -2.11 -2.56 0.01; O 81: -0.16 0.57 -3.52; O 95: 3.29 -1.49 0.61; O 75: 1.49 3.03 1.48; O 84: -3.27 1.32 -1.24; In 31: -3.76 0.37 0.48; O 137: 2.47 0.37 3.00; O 72: 2.25 -2.62 -1.84; O 165: -0.41 -3.85 0.82; O 86: 2.07 3.05 -1.44; O 114: -3.05 1.93 1.68", "atoms": [{"line": "O 1s of atom 145", "is": "a hydroxyl's O", "neighbours_(and_how_many_O_each_metal_has)": "Ga at 2.04 Å (5 O), Zn at 2.19 Å (5 O), In at 2.21 Å (7 O); H at 0.974 Å", "from_the_defect_Å": 0.97, "in_the_perfect_film": "Ga at 1.89 Å (4 O), Zn at 1.93 Å (4 O), In at 2.09 Å (6 O)", "moved_from_there_Å": 0.29, "initial-state_shift_in_r²SCAN_eV": 0.91, "of_which_the_change_from_the_perfect_film_eV": 1.49, "shift_with_the_hole_eV": {"r²SCAN": 1.53, "LAK": 1.67, "HSE06": 1.54}}, {"line": "Ga 2p of atom 54", "is": "the most changed metal within 4 Å", "neighbours": "O at 1.88, 1.89, 1.90, 2.04 and 2.09 Å; nearest metal In at 3.13 Å", "from_the_defect_Å": 2.39, "in_the_perfect_film": "O at 1.88, 1.89, 1.89 and 1.90 Å; nearest metal In at 3.06 Å", "moved_from_there_Å": 0.26, "initial-state_shift_in_r²SCAN_eV": 0.21, "of_which_the_change_from_the_perfect_film_eV": 0.38, "shift_with_the_hole_eV": {"r²SCAN": 0.21, "LAK": 0.24, "HSE06": 0.22}}], "other_atoms_within_4_Å": {"columns": "the atom (and its neighbours), its distance from the defect in Å, its initial-state shift in r²SCAN, and the change in that from the perfect film, in eV", "rows": ["O 78 (InGaZn) 2.04 -0.10 0.05", "Zn 63 (5 O, was 4 O) 2.27 0.05 0.20", "O 100 (In3Zn) 2.29 -0.17 0.01", "In 22 (7 O, was 6 O) 2.58 0.52 0.14", "O 87 (In2Ga) 2.73 0.19 0.23", "O 132 (InGa2) 2.95 -0.28 0.00", "Ga 59 (4 O) 2.96 -0.17 -0.07", "O 110 (InGaZn2, was InGaZn) 3.03 0.05 0.12", "In 10 (5 O) 3.04 -0.32 -0.14", "O 89 (In2Ga2, was In2Ga) 3.30 0.24 0.39", "In 25 (6 O) 3.31 0.23 -0.02", "In 24 (6 O) 3.32 -0.15 -0.05", "O 81 (In3Ga) 3.57 -0.05 -0.09", "O 95 (In2GaZn) 3.66 0.65 0.02", "O 75 (In2GaZn) 3.69 0.00 -0.09", "O 84 (In3) 3.74 -0.66 -0.05", "In 31 (6 O) 3.80 -0.15 0.15", "O 137 (In2Ga2) 3.90 0.30 0.00", "O 72 (In3GaZn) 3.91 0.45 -0.05", "O 165 (In3Ga) 3.96 0.02 -0.06", "O 86 (InGaZn) 3.96 -0.01 -0.01", "O 114 (In2Ga) 3.98 -0.02 0.03"]}, "initial-state_shifts_in_r²SCAN_of_the_cell's_101_O_other_than_a_hydroxyl's": {"mean_change_from_the_perfect_film_of_the_15_within_4_Å_eV": 0.03, "greatest_eV": {"here": 0.91, "at_the_same_sites_in_the_perfect_film": 0.63}, "number_over_+0.8_eV": {"here": 1, "at_the_same_sites_in_the_perfect_film": 0}}, "rough_addition_to_the_shifts_beside_the_defect_if_it_were_alone,_with_no_background_or_free_carriers,_as_a_point_charge_in_the_film's_calculated_static_permittivity_eV": 0.18, "mean_seconds_for_one_hole_on_16_vCPUs,_with_the_last_two_starting_from_r²SCAN's_orbitals": {"the start in PBEsol": 277, "r²SCAN": 466, "LAK": 548, "HSE06": 3145}, "run_times": ["r²SCAN ground state, with core levels and field gradients, in VASP, 2 runs (174 to 175 atoms): 596 to 853 s each on 16 vCPUs (Intel Xeon).", "single points with a core hole in r²SCAN, then LAK, then HSE06, in VASP, 2 runs (175 atoms): 4,432 to 4,443 s each on 16 vCPUs (AMD EPYC).", "LAK ground state, with core levels and field gradients, in VASP (175 atoms): 1,117 s on 16 vCPUs (AMD EPYC).", "HSE06 ground state, with core levels and field gradients, in VASP (175 atoms): 3,510 s on 16 vCPUs (Intel Xeon)."]}